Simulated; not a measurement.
{"formula": "KBi2CuS4", "space_group": "Cmc2_1", "property": "effective masses", "method": {"name": "r²SCAN without spin–orbit coupling or phonons, as the bare bands' conductivity masses, averaged over each edge's carriers at 300 K", "program": "The DFT code and BoltzTraP2 26.3.1"}, "notes": ["A carrier's mass is the harmonic mean over directions.", "The distance to the next band is the least at one k-point, among the states within 0.1 eV of the edge.", "Spin–orbit coupling on its heavy atoms can change the masses markedly.", "Values are capped at 50 mₑ. A heavier mass is only rough, and the interpolation's noise can make it far too light.", "Coordinates of k are in the reciprocal axes of the conventional cell.", "The remaining notes are on the crystal's structure and ground state.", "The ground state's two gaps alone don't show whether spin–orbit coupling has inverted the bands.", "r²SCAN puts Cu's and Ag's filled d levels too high, so such a compound's gap is typically 0.6 to 1.1 eV too narrow, and can close.", "With spin–orbit coupling a gap in r²SCAN is usually too narrow, unless the bands are inverted, so it needn't be nearer the real one than the gap without."], "caution": "Some of these results are doubtful; see the notes after them.", "structure": {"cell": {"a": 4.022, "b": 13.821, "c": 14.33}, "sites": [["K", "4a", 0, 0.1112, 0], ["Bi", "4a", 0, 0.3493, 0.2098], ["Bi", "4a", 0, 0.3817, 0.827], ["Cu", "4a", 0, 0.1486, 0.5262], ["S", "4a", 0, 0.0158, 0.78], ["S", "4a", 0, 0.2546, 0.373], ["S", "4a", 0, 0.2671, 0.6431], ["S", "4a", 0, 0.4289, 0.0065]], "relaxed_in": "r²SCAN", "starting_structure": "a measured one from the Crystallography Open Database"}, "values": {"electron_mass_mₑ": 0.35, "electron_masses_by_direction_mₑ": {"along a": 0.17, "along b": 0.5, "along c": 2.3}, "electron_density_of_states_mass_mₑ": 0.6, "effective_density_of_conduction_states_at_300_K_per_cm3": 1.2e+19, "conduction_bottom_at": "zone-boundary point k = (0, 1, 0)", "distance_to_the_next_conduction_band_eV": 0.0, "hole_mass_mₑ": 1.3, "hole_masses_by_direction_mₑ": {"along a": 0.46, "along c": 7.2, "along b": "over 50"}, "hole_density_of_states_mass_mₑ": 4.6, "effective_density_of_valence_states_at_300_K_per_cm3": 2.5e+20, "valence_top_at": "zone-boundary point k = (0, 1, 0)", "distance_to_the_next_valence_band_eV": 0.0}, "ground_state": {"method": "r²SCAN", "program": "dft", "energy_above_hull_meV_per_atom": 1, "magnetic_order": "none"}, "notes_on_the_results": {"notes": ["Holes, whose edge lies at the zone-boundary point k = (0, 1, 0): 0.46 mₑ along a, 7.18 along c and 260 along b, with a harmonic mean of 1.31. Their density-of-states mass, with all bands and valleys, is 4.59 mₑ. At the edge's own wavevector, the next band lies 0.08 eV lower. Among the states within 0.1 eV of the edge, that vertical distance falls to zero."], "on_the_method": {"known_error": "Spin–orbit coupling takes much of this crystal's gap, so these masses can be far off, which our tests don't cover."}}, "run_times": {"this_property": ["r²SCAN single point with band energies, 6 runs (16 atoms, 80 k-points): from 16 s (bands at 40 k-points) to 53 s (bands at 243 k-points) on 16 vCPUs (AMD EPYC), summing to 3.5 min.", "r²SCAN single point with band energies (16 atoms, 80 k-points, bands at 1 k-point): 30 s on 4 vCPUs (AMD EPYC).", "BoltzTraP2, band interpolation and Boltzmann transport (16 atoms, 6 bands, 578 irreducible k-points): 24 s on 4 vCPUs (AMD EPYC).", "Together these used 60 vCPU-minutes."]}}